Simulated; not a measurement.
{"formula": "C8H16CuN4O2", "space_group": "P-1", "property": "effective masses", "method": {"name": "r²SCAN+rVV10 without spin–orbit coupling or phonons, as the bare bands' conductivity masses, averaged over each edge's carriers at 300 K", "program": "The DFT code and BoltzTraP2 26.3.1"}, "notes": ["A carrier's mass is the harmonic mean over directions.", "The distance to the next band is the least at one k-point, among the states within 0.1 eV of the edge.", "The moments are held in their order, which a real crystal may have lost at 300 K. Another order, even of nearly the same energy, can halve or double a heavy mass.", "Values are capped at 50 mₑ. A heavier mass is only rough, and the interpolation's noise can make it far too light.", "Coordinates of k are in the reciprocal axes of the conventional cell.", "The remaining notes are on the crystal's structure and ground state.", "Without a U, the gap in r²SCAN+rVV10 of a compound with moments on an open d shell can be several times too narrow.", "r²SCAN+rVV10 can choose the wrong magnetic order, or give one to a crystal that really has none."], "caution": "Some of these results are doubtful; see the notes after them.", "structure": {"cell": {"a": 7.397, "b": 8.599, "c": 9.155, "alpha": 77.79, "beta": 70.12, "gamma": 78.21}, "sites": [["N", "2i", 0.1348, 0.4425, 0.1333], ["N", "2i", 0.1359, 0.1792, 0.6504], ["N", "2i", 0.2263, 0.4883, 0.6296], ["N", "2i", 0.2477, 0.7231, 0.1755], ["H", "2i", 0.0177, 0.0117, 0.8434], ["H", "2i", 0.028, 0.2702, 0.4566], ["H", "2i", 0.0451, 0.9563, 0.6625], ["H", "2i", 0.1946, 0.8683, 0.9735], ["H", "2i", 0.2261, 0.1092, 0.4256], ["H", "2i", 0.2236, 0.8208, 0.3733], ["H", "2i", 0.2653, 0.3056, 0.4287], ["H", "2i", 0.3055, 0.9496, 0.1937], ["H", "2i", 0.3132, 0.6719, 0.9475], ["H", "2i", 0.3095, 0.1001, 0.7992], ["H", "2i", 0.3655, 0.566, 0.3412], ["H", "2i", 0.3844, 0.0031, 0.6297], ["H", "2i", 0.4242, 0.2054, 0.6111], ["H", "2i", 0.445, 0.8172, 0.9624], ["H", "2i", 0.4348, 0.5055, 0.1536], ["H", "2i", 0.5387, 0.6641, 0.1789], ["Cu", "2i", 0.0028, 0.382, 0.7513], ["C", "2i", 0.0027, 0.0584, 0.7272], ["C", "2i", 0.1226, 0.3427, 0.0665], ["C", "2i", 0.1644, 0.2183, 0.48], ["C", "2i", 0.2036, 0.8635, 0.2579], ["C", "2i", 0.2767, 0.608, 0.6398], ["C", "2i", 0.3037, 0.7737, 0.004], ["C", "2i", 0.3266, 0.1175, 0.6744], ["C", "2i", 0.4073, 0.6075, 0.2148], ["O", "2i", 0.1204, 0.24, 0.996], ["O", "2i", 0.3324, 0.7279, 0.6432]], "relaxed_in": "r²SCAN+rVV10", "starting_structure": "a measured one from the Crystallography Open Database"}, "values": {"electron_mass_mₑ": "over 50", "electron_masses_by_direction_mₑ": {"at 8° from [110]": "over 50", "at 21° from [1−10]": "over 50", "at 16° from the normal to the ab plane": "over 50"}, "electron_density_of_states_mass_mₑ": 17, "effective_density_of_conduction_states_at_300_K_per_cm3": 1.8e+21, "conduction_bottom_at": "zone-boundary point k = (0, 0, 0.5)", "distance_to_the_next_conduction_band_of_its_spin_eV": 2.98, "hole_mass_mₑ": 39, "hole_masses_by_direction_mₑ": {"at 18° from b": 22, "at 18° from the normal to the bc plane": 39, "at 13° from the normal to the ab plane": "over 50"}, "hole_density_of_states_mass_mₑ": 14, "effective_density_of_valence_states_at_300_K_per_cm3": 1.3e+21, "valence_top_at": "zone-boundary point k = (0.5, 0.5, 0.5)", "distance_to_the_next_valence_band_of_its_spin_eV": 0.78}, "ground_state": {"method": "r²SCAN+rVV10", "program": "dft", "energy_above_hull_meV_per_atom": 179, "magnetic_order": "antiferromagnetic", "kind_of_order_is_decided_in_this_method": false}, "notes_on_the_results": {"notes": ["Electrons, whose edge lies at the zone-boundary point k = (0, 0, 0.5): 67 mₑ at 8° from [110], 93 at 21° from [1−10] and 310 at 16° from the normal to the ab plane, with a harmonic mean of 100. Their density-of-states mass, with all bands and valleys, is 17.1 mₑ. At the edge's own wavevector, the next band of its spin lies 3.30 eV higher. Among the states within 0.1 eV of the edge, that vertical distance falls to about 2.98 eV.", "Holes, whose edge lies at the zone-boundary point k = (0.5, 0.5, 0.5): 22.3 mₑ at 18° from b, 39.0 at 18° from the normal to the bc plane and 140 at 13° from the normal to the ab plane, with a harmonic mean of 38.7. Their density-of-states mass, with all bands and valleys, is 13.8 mₑ. At the edge's own wavevector, the next band of its spin lies 0.79 eV lower. Among the states within 0.1 eV of the edge, that vertical distance falls to about 0.78 eV.", "The gap of these bands, 1.56 eV, is well under HSE06's, 3.54, but HSE06 can overstate the gaps of such compounds, so either may be the nearer.", "The remaining notes are on the crystal's structure and ground state.", "Its volume ends 10% smaller than in the measured structure from which it began. The calculation leaves out thermal and zero-point expansion.", "The magnetic order is undecided, since the lowest states are too close to rank with confidence.", "The gap depends on the order: in r²SCAN+rVV10 and on the same k-points, another state, with a net moment of 1.0 μB per formula unit, has a gap that is 0.09 eV narrower."], "on_the_method": {"known_error": "We have no test on magnets or on crystals of molecules or on bands as narrow as its electrons' and holes', whose masses depend strongly on the functional, and whose real carriers often hop as small polarons."}}, "run_times": {"this_property": ["r²SCAN+rVV10 single point with band energies, 4 runs (62 atoms, 80 k-points, spin-polarised): from 2.8 min (bands at 52 k-points) to 7.3 min (bands at 320 k-points) on 16 vCPUs (Intel Xeon), summing to 20 min.", "BoltzTraP2, band interpolation and Boltzmann transport (62 atoms, 4 bands, 66 irreducible k-points): 2 s on 4 vCPUs (AMD EPYC).", "Together these used 5.3 vCPU-hours."]}}